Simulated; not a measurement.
{"material": "amorphous Si₉₁H₉ at 2.272 g/cm³", "family": "covalent amorphous films", "design": {"base": "Si", "second": "H", "second_percent": 9, "third": null, "third_percent": 0, "fourth": null, "fourth_percent": 0, "packing": 99}, "nominal_atomic_percent": {"H": 9.0, "Si": 91.0}, "method": "One cell of this glass, which learned potentials quenched from the melt and DFT then relaxed. One cell's values scatter about the glass's. Springs hindered gas molecules from forming while it was hot, and where there is Si they also hinder any O from bonding to C or H. The density is an input. So fast a quench leaves far more dangling bonds than a real film has, and the composition may really crystallise or unmix. VASP then calculated the cells in r²SCAN+rVV10 at one k-point, without spin. A cell counts as relaxed if no force is over 0.15 eV/Å. A learned potential proposes how the ions follow a strain or a field, and directions in which it slides are pinned. That can leave one cell's modulus a fifth too high. The moduli are Voigt's averages, an upper bound. Neighbours are counted within 0.4 Å of the sum of their covalent radii but not across four-membered rings, and their means are over the atoms other than hydrogen. The mean bond length averages each kind of bond's median, and leaves out bonds to hydrogen. The formation energy is from the elements' crystals and molecules, whose runs had their own cutoff and k-meshes, with no correction. The electrons' responses are plain r²SCAN's. The spectrum is of independent electrons on a finer mesh, with the empty bands raised by HSE06's shift. The index is at 633 nm, from ε∞ in a finite field, with that spectrum's dispersion. A defect's absorption can pull a cell's index below √ε∞.", "check_against_measurements": {"summary": "Against measurements on deposited films, at their measured densities, this method's mean error, and its root-mean-square error in a change, were: Young's modulus 15% high and 31% (9 cases, and 4 with no value); index 31% high and 76% (10 cases, and 7 with no value); dielectric constant κ 4% low and 23% (13 cases, and 1 with no value). Over amorphous materials of all sorts, they were 1% high and 2% for 50 bond lengths, and 1% high and 13% for 53 coordination numbers. The index did no better than predicting no change. No formation energy or thermal conductivity was compared.", "properties": {"Young's modulus": {"bar": "missed, with an error in a change of 31%, against a bar of 22% and 143% for predicting no change", "least_change_taken_as_resolved": "37%"}, "dielectric constant κ": {"bar": "missed, with an error in a change of 23%, against a bar of 15% and 40% for predicting no change", "least_change_taken_as_resolved": "27%"}, "mean bond length": {"bar": "missed, with an error in a change of 2.7% among films, against a bar of 2% and 22% for predicting no change", "least_change_taken_as_resolved": "4%"}, "mean coordination number": {"bar": "missed, with an error in a change of 13% (15% among films), against a bar of 10% and 69% for predicting no change", "least_change_taken_as_resolved": "17%"}}, "failed": {"refractive index": "an error in a change of 76%, against a bar of 3.5% and 18% for predicting no change"}}, "atoms_in_the_cell": {"H": 10, "Si": 100}, "density_g_per_cm3": 2.272, "youngs_modulus_gpa": 110.48, "mean_coordination": 4.02, "mean_bond_length_angstrom": 2.348, "formation_energy_ev_per_atom": 0.239, "pressure_gpa": 1.063, "bulk_modulus_gpa": 74.204, "shear_modulus_gpa": 44.127, "hse06_gap_between_levels_at_gamma_ev": 0.283, "failures": ["It gave no response to a field. Its gap in r²SCAN is under 0.25 eV, which is too narrow for a finite field."], "structure_from_the_learned_potential": {"cubic_cell_side_angstrom": 12.724, "positions_angstrom": {"H": [[8.554, 5.585, 10.2], [4.719, 5.741, 5.934], [6.203, 3.863, 6.197], [4.748, 5.493, 9.33], [0.495, 11.537, 7.229], [3.891, 3.888, 7.781], [3.567, 7.644, 5.404], [3.811, 3.548, 5.734], [2.265, 5.43, 6.747], [1.725, 5.483, 3.855]], "Si": [[9.187, 5.333, 4.182], [8.246, 0.827, 6.453], [12.201, 3.077, 12.499], [11.096, 2.243, 9.279], [2.623, 8.805, 5.403], [6.11, 0.363, 12.458], [6.577, 8.335, 7.857], [2.083, 1.231, 7.954], [5.541, 12.274, 3.719], [0.799, 5.647, 6.562], [6.08, 9.246, 11.537], [12.556, 5.882, 8.629], [4.583, 10.703, 2.332], [12.602, 11.208, 10.269], [9.327, 4.815, 0.231], [7.689, 6.468, 6.933], [1.085, 10.608, 12.152], [3.976, 6.785, 1.2], [10.561, 1.292, 2.652], [2.741, 7.943, 9.939], [6.894, 5.192, 3.498], [11.34, 10.244, 2.761], [9.894, 8.755, 10.414], [12.605, 1.889, 7.498], [4.076, 12.231, 0.463], [7.601, 9.767, 0.522], [2.39, 1.15, 0.797], [5.136, 11.698, 6.006], [11.976, 2.995, 2.166], [6.226, 6.849, 1.949], [2.158, 7.993, 2.018], [5.939, 1.091, 6.761], [0.491, 7.753, 5.556], [6.381, 2.645, 0.072], [6.315, 12.556, 10.165], [3.644, 2.778, 8.738], [7.884, 12.033, 0.751], [2.86, 2.688, 2.522], [0.836, 12.186, 1.142], [0.807, 0.338, 4.586], [4.936, 10.644, 10.104], [11.118, 8.578, 6.396], [10.532, 10.926, 6.143], [0.92, 6.702, 3.527], [11.658, 0.316, 5.986], [11.372, 8.377, 1.364], [4.885, 1.817, 3.332], [9.178, 7.418, 5.342], [7.923, 6.614, 0.273], [7.858, 12.293, 3.087], [7.685, 3.156, 9.321], [2.667, 9.817, 3.316], [3.145, 4.603, 1.163], [6.876, 10.028, 6.283], [7.619, 8.531, 9.899], [9.86, 1.712, 5.053], [10.27, 11.056, 10.555], [7.882, 9.154, 4.369], [12.515, 3.67, 5.832], [8.389, 3.118, 11.623], [0.798, 9.245, 9.266], [8.421, 1.772, 3.091], [8.918, 4.671, 7.923], [6.626, 3.089, 2.416], [10.08, 3.909, 5.849], [7.432, 6.4, 10.742], [8.516, 11.353, 7.187], [10.368, 4.652, 2.323], [10.817, 4.562, 9.347], [2.788, 0.417, 5.882], [9.47, 10.798, 4.051], [0.407, 6.508, 11.766], [3.079, 11.408, 11.237], [11.991, 6.206, 2.056], [9.059, 1.466, 8.551], [1.374, 2.016, 11.558], [9.445, 8.376, 0.021], [3.455, 10.324, 6.933], [1.613, 0.111, 9.994], [11.294, 12.163, 1.468], [5.256, 5.7, 10.721], [1.721, 5.816, 10.006], [11.185, 5.16, 11.592], [6.467, 9.114, 2.451], [4.322, 7.606, 11.715], [5.758, 1.793, 8.97], [1.615, 11.074, 8.112], [0.848, 4.991, 0.699], [11.575, 8.037, 8.724], [8.524, 12.087, 9.384], [9.917, 12.407, 12.401], [4.404, 8.938, 8.54], [6.104, 5.261, 5.693], [4.507, 3.942, 12.062], [0.85, 2.605, 3.845], [2.698, 3.683, 10.604], [10.383, 1.812, 11.545], [0.794, 11.165, 3.217], [0.678, 8.488, 0.245], [4.303, 2.167, 5.49]]}}, "structure_relaxed_by_dft": {"cubic_cell_side_angstrom": 12.724, "positions_angstrom": {"H": [[8.545, 5.587, 10.209], [4.715, 5.704, 5.98], [6.247, 3.831, 6.226], [4.758, 5.536, 9.32], [0.457, 11.582, 7.233], [3.975, 3.894, 7.752], [3.604, 7.705, 5.495], [3.797, 3.468, 5.729], [2.297, 5.428, 6.736], [1.807, 5.535, 3.895]], "Si": [[9.178, 5.316, 4.173], [8.255, 0.819, 6.445], [12.185, 3.082, 12.508], [11.078, 2.256, 9.262], [2.652, 8.867, 5.445], [6.093, 0.369, 12.477], [6.556, 8.306, 7.874], [2.059, 1.285, 7.953], [5.552, 12.246, 3.723], [0.83, 5.669, 6.556], [6.084, 9.267, 11.545], [12.557, 5.884, 8.606], [4.582, 10.674, 2.34], [12.581, 11.207, 10.273], [9.329, 4.822, 0.212], [7.702, 6.477, 6.907], [1.079, 10.578, 12.136], [3.982, 6.791, 1.223], [10.541, 1.231, 2.675], [2.749, 7.958, 9.923], [6.873, 5.164, 3.506], [11.35, 10.236, 2.75], [9.882, 8.764, 10.431], [12.598, 1.936, 7.505], [4.07, 12.209, 0.468], [7.609, 9.795, 0.531], [2.38, 1.149, 0.775], [5.29, 11.618, 6.02], [11.908, 2.938, 2.176], [6.236, 6.829, 1.949], [2.156, 8.009, 2.038], [5.947, 1.052, 6.762], [0.537, 7.795, 5.587], [6.353, 2.65, 0.063], [6.303, 12.551, 10.183], [3.668, 2.797, 8.711], [7.873, 12.065, 0.78], [2.846, 2.677, 2.525], [0.837, 12.176, 1.122], [0.763, 0.359, 4.564], [4.92, 10.649, 10.108], [11.132, 8.59, 6.392], [10.566, 10.94, 6.137], [0.933, 6.715, 3.567], [11.654, 0.351, 5.984], [11.383, 8.344, 1.38], [4.86, 1.771, 3.331], [9.203, 7.414, 5.308], [7.927, 6.612, 0.286], [7.865, 12.312, 3.117], [7.69, 3.156, 9.316], [2.661, 9.83, 3.339], [3.165, 4.598, 1.176], [6.94, 9.971, 6.29], [7.61, 8.543, 9.908], [9.855, 1.705, 5.035], [10.247, 11.07, 10.559], [7.911, 9.143, 4.347], [12.511, 3.704, 5.816], [8.374, 3.102, 11.625], [0.784, 9.236, 9.226], [8.404, 1.805, 3.058], [8.923, 4.68, 7.909], [6.572, 3.076, 2.404], [10.077, 3.898, 5.836], [7.436, 6.416, 10.753], [8.55, 11.334, 7.175], [10.348, 4.632, 2.314], [10.808, 4.577, 9.328], [2.685, 0.342, 5.909], [9.487, 10.811, 4.042], [0.417, 6.49, 11.758], [3.057, 11.41, 11.235], [12.016, 6.166, 2.103], [9.042, 1.446, 8.554], [1.361, 2.046, 11.527], [9.452, 8.38, 0.044], [3.467, 10.472, 6.901], [1.604, 0.109, 9.986], [11.296, 12.143, 1.442], [5.259, 5.729, 10.719], [1.72, 5.828, 9.982], [11.195, 5.141, 11.571], [6.465, 9.097, 2.447], [4.328, 7.627, 11.737], [5.771, 1.788, 8.967], [1.574, 11.085, 8.1], [0.859, 4.97, 0.687], [11.544, 8.037, 8.74], [8.502, 12.064, 9.374], [9.897, 12.43, 12.405], [4.379, 8.985, 8.511], [6.101, 5.228, 5.707], [4.51, 3.976, 12.055], [0.811, 2.602, 3.814], [2.705, 3.7, 10.576], [10.39, 1.815, 11.533], [0.79, 11.178, 3.209], [0.688, 8.467, 0.238], [4.262, 2.073, 5.503]]}}, "run_times": ["melt and quenches on learned NEPs in LAMMPS, and an anneal on PET-MAD-S 1.6, 6 runs (108 to 110 atoms): 2,755 to 5,823 s each on 4 vCPUs (AMD EPYC, Intel Xeon).", "r²SCAN+rVV10 relaxation in VASP, 6 runs (108 to 110 atoms): 193 to 668 s each on 16 vCPUs (AMD EPYC, Intel Xeon).", "r²SCAN response to a field in VASP, 3 runs (108 to 110 atoms): 723 to 855 s each on 16 vCPUs (AMD EPYC, Intel Xeon).", "r²SCAN+rVV10 force constants in VASP, 3 runs (108 to 110 atoms): 276 to 1,002 s each on 16 vCPUs (AMD EPYC, Intel Xeon).", "r²SCAN+rVV10 elastic constants in VASP, 6 runs (108 to 110 atoms): 595 to 708 s each on 16 vCPUs (AMD EPYC).", "HSE06 levels in VASP, 4 runs (108 to 110 atoms): 63 to 109 s each on 16 vCPUs (AMD EPYC).", "r²SCAN optical spectrum in VASP, 4 runs (108 to 110 atoms): 214 to 519 s each on 16 vCPUs (AMD EPYC, Intel Xeon).", "r²SCAN response to a field in VASP, with no result: 49 s on 16 vCPUs (AMD EPYC)."]}